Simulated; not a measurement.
{"material": "amorphous SiO₂/largely crystalline HfO₂ with an oxide layer of 50% B and 50% P", "family": "dipole layers between amorphous silica and largely crystalline hafnia", "design": {"dopant": "P", "codopant": "B", "share": 50}, "added_cations_1e14_per_cm2": {"B": 3.63, "P": 3.63}, "method": "Learned potentials made this structure. NEP89 quenched the two films, and PET-MAD relaxed them, and then, with every mass set to 25 u, melted the middle of the stack at 5000 K, held it at 3200 K for 4.5 ps, cooled it to 1400 K in 9 ps and then to 100 K, and relaxed it. r²SCAN at 500 eV (PAW, Γ point, dipole correction) then relaxed it for up to 12 steps, towards 0.12 eV/Å. Atoms tagged 0 stayed where the potentials put them, and those tagged 2 moved as one body. The undoped stacks' and crystalline oxides' values were calculated beforehand in the DFT code, with the same PAW files. A threshold shift is the vacuum step of a blank, which is the same stack with a layer of HfO₂, less this stack's. In trials with P alone, no chain of bonds joined the silica to the hafnia in 3 of 16 cells. The shift of such a cell is that of two separate faces with the oxide between them, and not of a bonded gate stack.", "check_against_measurements": "This method missed its check: for six elements, differences between mean shifts were 0.32 V off, where 0.25 was allowed and predicting no change gives 0.44. That supports a large change's direction, and not its size. The other quantities are unchecked. No measured shift was compared for B. No measured shift was compared for P.", "limits": "There is no silicon channel, gate metal or fixed charge, and the layer was put at the interface by hand. The potentials have no explicit long-range electrostatics. PET-MAD's energies favour large dipoles more than r²SCAN's do, so it probably exaggerates differences between layers. The slab's free faces can set its gap. The melt's height is fixed by an assumed volume for each oxide, which the added thickness mostly repeats.", "note": "This is one small glass. Its step scatters from glass to glass by 0.6 to 1.2 V, depending on the layer, so only the mean of many is a prediction. A state's shares are as the DFT code divides it among the atoms, and another division would give other shares.", "zero_of_the_shifts": "The blank only adds HfO₂ to HfO₂, which should shift nothing, yet its vacuum step lies 0.26 ± 0.05 V from that of the stack with no layer, for an unknown cause. So the zero of these shifts is unsure by about that much, and those from the blank were mostly more negative than the measured ones.", "threshold_shift_of_all_cells_V": {"mean": -0.343, "standard_error": 0.113, "cells": 126, "mean_from_the_stack_with_no_layer": -0.078}, "r2SCAN": {"vacuum_step_hafnia_less_silica_eV": -0.219, "slab_gap_eV": 4.265, "highest_filled_state_shares": {"O": 0.95, "Si": 0.0, "Hf": 0.05, "P": 0.0, "B": 0.0}, "lowest_empty_state_shares": {"O": 0.71, "Si": 0.22, "Hf": 0.06, "P": 0.0, "B": 0.01}, "threshold_shift_V": -1.398, "largest_force_left_eV_per_angstrom": 0.098, "dopants": {"B": {"effective_coordination_number": 3.16, "oxygen_bond_angstrom": 1.399, "share_of_its_oxygens_on_Si": 0.17, "share_of_its_oxygens_on_Hf": 0.58}, "P": {"effective_coordination_number": 3.97, "oxygen_bond_angstrom": 1.539, "share_of_its_oxygens_on_Si": 0.12, "share_of_its_oxygens_on_Hf": 0.75}}, "Si_O_Si_bridges": 45, "oxygens_on_one_Si": 6, "O_O_bonds": 0}, "structure_from_the_learned_potentials": {"cell_angstrom": [10.5, 10.5, 29.0], "elements": "O O O O Si O Si O O O O O Si O O Si Si Si O Si Si O O O Si O Si O O Si O O O Si O O O O O Si Si O O Si O O O O O Si Si O O O O O O Si Si O Si O O O Si Si O O Si O O Si O O Hf Hf O O O O O O O O O Hf Hf O Hf O Hf Hf Hf Hf O O Hf O Hf O O O O O O O O Hf Hf O Hf Hf Hf O O O Hf O O O O O O Hf O Hf O O O O O O Hf Hf O O O Hf O O O O Hf Hf O P O B O B O B O O O O P O O O B O O O O P P O", "tags": "101100001101111010111001000011101101111100010001011101000000111001010010112112121122211212111222212212111212222211222221211211111212212111122212111111111111111111111111", "positions_angstrom": [[3.43, 7.454, 10.323], [8.443, 6.073, 7.554], [6.182, 5.809, 11.915], [4.866, 9.378, 11.346], [9.724, 2.888, 8.035], [2.887, 0.908, 7.74], [4.263, 3.494, 6.707], [10.034, 6.24, 5.544], [1.025, 9.204, 9.688], [0.483, 0.632, 11.387], [4.219, 4.968, 6.041], [9.458, 6.599, 10.077], [3.399, 1.814, 8.981], [4.996, 5.389, 9.675], [0.638, 5.974, 11.902], [7.697, 0.242, 5.565], [0.548, 1.968, 10.421], [8.454, 5.959, 5.921], [6.439, 0.871, 11.616], [1.464, 4.681, 11.345], [5.42, 6.331, 13.245], [3.634, 6.554, 7.902], [2.22, 6.694, 5.738], [7.434, 2.743, 13.21], [1.938, 1.7, 6.653], [7.77, 4.581, 5.33], [6.352, 8.117, 5.824], [4.83, 7.526, 5.68], [7.577, 4.909, 9.751], [5.604, 0.038, 10.511], [5.984, 3.351, 11.041], [3.028, 2.708, 5.951], [8.919, 8.873, 8.783], [8.885, 5.506, 9.007], [8.655, 2.882, 6.848], [9.757, 1.903, 9.382], [4.188, 7.327, 12.849], [2.371, 4.201, 12.626], [2.104, 2.0, 9.924], [6.197, 2.326, 12.262], [7.491, 9.409, 8.208], [9.236, 10.458, 5.121], [0.541, 7.594, 7.639], [0.934, 9.567, 11.267], [6.641, 9.567, 5.092], [3.904, 3.24, 8.3], [10.012, 4.357, 8.67], [6.622, 9.871, 9.475], [6.643, 8.289, 7.407], [3.568, 6.1, 9.461], [6.197, 4.876, 10.593], [2.343, 9.183, 11.977], [7.672, 0.173, 7.199], [10.308, 8.526, 11.802], [0.144, 10.117, 7.406], [0.609, 8.67, 5.237], [5.844, 3.1, 6.536], [0.024, 8.908, 8.487], [0.727, 7.261, 6.038], [7.322, 1.73, 5.013], [9.921, 6.976, 11.589], [0.438, 3.446, 11.098], [2.379, 5.121, 10.063], [1.306, 0.767, 5.481], [0.179, 10.134, 5.776], [3.695, 8.326, 11.647], [0.671, 2.4, 7.454], [4.083, 1.709, 16.174], [3.73, 6.478, 6.305], [7.495, 7.1, 5.278], [4.564, 1.031, 9.766], [7.357, 3.101, 5.919], [9.293, 3.745, 17.892], [5.473, 7.217, 18.236], [7.49, 7.135, 23.559], [9.161, 3.797, 19.805], [1.765, 2.957, 17.972], [8.638, 1.885, 23.987], [7.054, 0.778, 17.72], [8.964, 3.637, 22.174], [3.277, 8.556, 16.544], [5.231, 8.913, 20.29], [3.388, 5.382, 23.985], [0.99, 3.632, 21.981], [0.951, 8.885, 23.94], [0.878, 0.523, 19.824], [7.722, 2.702, 17.323], [8.639, 8.883, 23.987], [5.838, 3.697, 19.658], [6.239, 3.637, 21.974], [4.693, 3.274, 14.879], [2.068, 1.379, 16.599], [1.447, 6.352, 19.916], [7.49, 3.635, 23.561], [3.394, 8.889, 23.984], [6.198, 8.887, 23.928], [4.83, 8.887, 22.454], [6.565, 2.181, 15.436], [10.082, 8.886, 22.465], [3.393, 1.886, 23.983], [6.482, 9.868, 15.021], [3.709, 3.635, 22.166], [7.813, 9.023, 19.594], [1.091, 8.011, 15.738], [8.288, 0.815, 14.353], [3.714, 7.136, 22.174], [10.14, 2.007, 20.334], [4.829, 1.887, 22.454], [7.493, 0.134, 23.56], [0.949, 1.887, 23.942], [10.081, 1.886, 22.466], [2.243, 3.634, 23.564], [6.218, 0.155, 19.74], [0.971, 6.256, 18.053], [8.962, 7.138, 22.169], [6.193, 5.386, 23.931], [2.243, 7.135, 23.565], [6.24, 7.134, 21.972], [0.992, 7.138, 21.98], [5.047, 5.499, 20.355], [3.713, 0.138, 22.167], [2.565, 7.96, 19.625], [4.864, 10.28, 18.193], [2.248, 0.135, 23.566], [9.379, 8.032, 17.943], [3.973, 8.465, 18.41], [7.526, 5.195, 19.759], [9.672, 0.004, 18.56], [5.259, 1.768, 20.348], [0.945, 5.39, 23.932], [7.565, 2.521, 19.465], [8.636, 5.388, 23.984], [4.827, 5.385, 22.456], [5.611, 0.43, 16.43], [6.197, 1.888, 23.928], [10.152, 5.465, 20.393], [1.921, 0.216, 18.18], [10.381, 6.779, 16.58], [1.954, 10.223, 15.491], [8.966, 0.135, 22.175], [0.992, 0.134, 21.985], [6.241, 0.135, 21.974], [6.449, 6.882, 19.888], [10.077, 5.389, 22.46], [0.45, 3.434, 13.843], [2.601, 3.199, 19.232], [2.643, 3.275, 14.796], [7.67, 10.114, 14.414], [8.716, 6.8, 12.712], [1.85, 3.645, 13.76], [8.35, 9.025, 13.817], [7.743, 2.136, 14.445], [8.713, 3.113, 15.206], [2.274, 4.566, 19.873], [10.475, 4.829, 15.778], [5.027, 5.144, 14.256], [10.263, 3.422, 15.267], [4.871, 2.343, 13.211], [6.226, 3.83, 17.61], [6.593, 7.25, 13.963], [2.114, 8.936, 15.91], [8.725, 6.972, 15.226], [2.346, 2.006, 20.174], [10.302, 8.91, 20.212], [4.045, 3.323, 18.774], [9.271, 9.108, 19.026], [8.11, 7.498, 13.972], [0.31, 2.206, 15.986]]}, "structure_after_r2SCAN": {"cell_angstrom": [10.5, 10.5, 29.0], "elements": "O O O O Si O Si O O O O O Si O O Si Si Si O Si Si O O O Si O Si O O Si O O O Si O O O O O Si Si O O Si O O O O O Si Si O O O O O O Si Si O Si O O O Si Si O O Si O O Si O O Hf Hf O O O O O O O O O Hf Hf O Hf O Hf Hf Hf Hf O O Hf O Hf O O O O O O O O Hf Hf O Hf Hf Hf O O O Hf O O O O O O Hf O Hf O O O O O O Hf Hf O O O Hf O O O O Hf Hf O P O B O B O B O O O O P O O O B O O O O P P O", "tags": "101100001101111010111001000011101101111100010001011101000000111001010010112112121122211212111222212212111212222211222221211211111212212111122212111111111111111111111111", "positions_angstrom": [[3.473, 7.486, 10.338], [8.443, 6.073, 7.554], [6.209, 5.904, 11.896], [4.923, 9.425, 11.336], [9.724, 2.888, 8.035], [2.887, 0.908, 7.74], [4.263, 3.494, 6.707], [10.034, 6.24, 5.544], [1.035, 9.233, 9.67], [0.5, 0.656, 11.383], [4.219, 4.968, 6.041], [9.545, 6.617, 10.054], [3.406, 1.816, 8.98], [5.023, 5.43, 9.658], [0.696, 5.984, 11.91], [7.697, 0.242, 5.565], [0.56, 1.991, 10.422], [8.454, 5.959, 5.921], [6.481, 0.948, 11.595], [1.521, 4.705, 11.321], [5.504, 6.459, 13.245], [3.634, 6.554, 7.902], [2.22, 6.694, 5.738], [7.566, 2.853, 13.099], [1.938, 1.7, 6.653], [7.77, 4.581, 5.33], [6.352, 8.117, 5.824], [4.83, 7.526, 5.68], [7.607, 4.981, 9.772], [5.645, 0.095, 10.515], [6.005, 3.419, 11.016], [3.028, 2.708, 5.951], [8.917, 8.864, 8.774], [8.915, 5.529, 9.008], [8.655, 2.882, 6.848], [9.761, 1.918, 9.389], [4.247, 7.426, 12.868], [2.525, 4.237, 12.528], [2.114, 2.002, 9.917], [6.275, 2.414, 12.241], [7.491, 9.409, 8.208], [9.236, 10.458, 5.121], [0.541, 7.594, 7.639], [0.978, 9.604, 11.253], [6.641, 9.567, 5.092], [3.904, 3.24, 8.3], [10.012, 4.357, 8.67], [6.646, 9.906, 9.472], [6.643, 8.289, 7.407], [3.594, 6.138, 9.465], [6.22, 4.947, 10.597], [2.401, 9.254, 11.942], [7.672, 0.173, 7.199], [10.392, 8.534, 11.789], [0.144, 10.117, 7.406], [0.609, 8.67, 5.237], [5.844, 3.1, 6.536], [0.024, 8.908, 8.487], [0.727, 7.261, 6.038], [7.322, 1.73, 5.013], [9.992, 6.993, 11.575], [0.483, 3.477, 11.082], [2.386, 5.166, 10.015], [1.306, 0.767, 5.481], [0.179, 10.134, 5.776], [3.746, 8.385, 11.646], [0.671, 2.4, 7.454], [4.292, 1.883, 16.164], [3.73, 6.478, 6.305], [7.495, 7.1, 5.278], [4.583, 1.056, 9.758], [7.357, 3.101, 5.919], [9.519, 3.966, 17.766], [5.743, 7.425, 18.1], [7.776, 7.352, 23.436], [9.409, 4.021, 19.679], [2.062, 3.237, 17.777], [8.924, 2.103, 23.864], [7.263, 0.96, 17.622], [9.25, 3.854, 22.051], [3.532, 8.805, 16.422], [5.496, 9.098, 20.173], [3.674, 5.599, 23.862], [1.276, 3.85, 21.859], [1.237, 9.102, 23.817], [1.122, 0.757, 19.704], [7.966, 2.88, 17.217], [8.925, 9.101, 23.865], [6.097, 3.913, 19.544], [6.525, 3.855, 21.852], [4.887, 3.421, 14.916], [2.244, 1.607, 16.444], [1.678, 6.591, 19.78], [7.776, 3.853, 23.438], [3.68, 9.106, 23.861], [6.484, 9.104, 23.806], [5.116, 9.105, 22.331], [6.766, 2.322, 15.344], [10.368, 9.103, 22.342], [3.679, 2.103, 23.86], [6.645, 10.034, 14.921], [3.995, 3.853, 22.044], [8.069, 9.231, 19.482], [1.342, 8.241, 15.612], [8.472, 0.961, 14.251], [4.0, 7.353, 22.051], [10.394, 2.23, 20.203], [5.115, 2.105, 22.331], [7.779, 0.352, 23.438], [1.235, 2.104, 23.819], [10.367, 2.104, 22.343], [2.529, 3.851, 23.441], [6.466, 0.359, 19.631], [1.209, 6.502, 17.903], [9.248, 7.356, 22.046], [6.479, 5.604, 23.808], [2.529, 7.353, 23.442], [6.526, 7.351, 21.85], [1.278, 7.356, 21.858], [5.311, 5.719, 20.226], [3.999, 0.356, 22.044], [2.825, 8.18, 19.511], [5.078, 10.475, 18.121], [2.534, 0.352, 23.443], [9.617, 8.276, 17.794], [4.236, 8.652, 18.294], [7.78, 5.405, 19.63], [9.889, 0.238, 18.457], [5.521, 1.983, 20.219], [1.231, 5.607, 23.81], [7.825, 2.731, 19.337], [8.922, 5.606, 23.861], [5.113, 5.602, 22.333], [5.808, 0.59, 16.358], [6.483, 2.106, 23.805], [10.411, 5.686, 20.26], [2.098, 0.465, 18.02], [10.616, 7.022, 16.45], [2.22, 10.451, 15.314], [9.252, 0.353, 22.052], [1.278, 0.352, 21.862], [6.527, 0.352, 21.852], [6.705, 7.097, 19.769], [10.363, 5.606, 22.337], [0.628, 3.567, 13.773], [2.859, 3.452, 19.065], [2.814, 3.376, 14.741], [7.822, 10.272, 14.299], [8.766, 6.865, 12.672], [2.028, 3.727, 13.698], [8.443, 9.167, 13.657], [7.912, 2.279, 14.343], [8.876, 3.313, 15.062], [2.521, 4.814, 19.712], [10.635, 5.049, 15.626], [5.141, 5.289, 14.272], [10.416, 3.621, 15.18], [5.008, 2.461, 13.25], [6.474, 4.013, 17.462], [6.694, 7.385, 13.923], [2.37, 9.174, 15.776], [8.87, 7.205, 15.164], [2.578, 2.252, 19.988], [10.565, 9.098, 20.06], [4.312, 3.575, 18.655], [9.516, 9.33, 18.902], [8.209, 7.653, 13.906], [0.432, 2.415, 15.939]]}, "run_times": ["melt and quench of 2 cells with the learned potential PET-MAD, 64 runs (168 atoms): 2,124 to 6,098 s each on 4 vCPUs (AMD EPYC, Intel Xeon).", "r²SCAN relaxation, 128 runs (168 atoms): 118 to 1,279 s each on 16 vCPUs (AMD EPYC, Intel Xeon).", "HSE06 single point, 4 runs (168 atoms): 417 to 1,063 s each on 16 vCPUs (AMD EPYC, Intel Xeon)."]}